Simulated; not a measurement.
{"material": "amorphous SiO₂/largely crystalline HfO₂ with an oxide layer of 50% Li and 50% Nb", "family": "dipole layers between amorphous silica and largely crystalline hafnia", "design": {"dopant": "Li", "codopant": "Nb", "share": 50}, "added_cations_1e14_per_cm2": {"Li": 3.63, "Nb": 3.63}, "method": "Learned potentials made this structure. NEP89 quenched the two films, and PET-MAD relaxed them, and then, with every mass set to 25 u, melted the middle of the stack at 5000 K, held it at 3200 K for 4.5 ps, cooled it to 1400 K in 9 ps and then to 100 K, and relaxed it. r²SCAN at 500 eV (PAW, Γ point, dipole correction) then relaxed it for up to 12 steps, towards 0.12 eV/Å. Atoms tagged 0 stayed where the potentials put them, and those tagged 2 moved as one body. The undoped stacks' and crystalline oxides' values were calculated beforehand in the DFT code, with the same PAW files. A threshold shift is the vacuum step of a blank, which is the same stack with a layer of HfO₂, less this stack's.", "check_against_measurements": "This method missed its check: for six elements, differences between mean shifts were 0.32 V off, where 0.25 was allowed and predicting no change gives 0.44. That supports a large change's direction, and not its size. The other quantities are unchecked. No measured shift was compared for Li. No measured shift was compared for Nb.", "limits": "There is no silicon channel, gate metal or fixed charge, and the layer was put at the interface by hand. The potentials have no explicit long-range electrostatics. PET-MAD's energies favour large dipoles more than r²SCAN's do, so it probably exaggerates differences between layers. The slab's free faces can set its gap. The melt's height is fixed by an assumed volume for each oxide, which the added thickness mostly repeats.", "note": "This is one small glass. Its step scatters from glass to glass by 0.6 to 1.2 V, depending on the layer, so only the mean of many is a prediction. A state's shares are as the DFT code divides it among the atoms, and another division would give other shares.", "zero_of_the_shifts": "The blank only adds HfO₂ to HfO₂, which should shift nothing, yet its vacuum step lies 0.26 ± 0.05 V from that of the stack with no layer, for an unknown cause. So the zero of these shifts is unsure by about that much, and those from the blank were mostly more negative than the measured ones.", "threshold_shift_of_all_cells_V": {"mean": -0.575, "standard_error": 0.079, "cells": 125, "mean_from_the_stack_with_no_layer": -0.315}, "r2SCAN": {"vacuum_step_hafnia_less_silica_eV": -0.26, "slab_gap_eV": 3.435, "highest_filled_state_shares": {"Si": 0.0, "O": 0.94, "Hf": 0.06, "Nb": 0.0, "Li": 0.0}, "lowest_empty_state_shares": {"Si": 0.01, "O": 0.35, "Hf": 0.07, "Nb": 0.57, "Li": 0.0}, "threshold_shift_V": -2.045, "largest_force_left_eV_per_angstrom": 0.08, "dopants": {"Li": {"effective_coordination_number": 2.35, "oxygen_bond_angstrom": 1.879, "share_of_its_oxygens_on_Si": 0.38, "share_of_its_oxygens_on_Hf": 0.5}, "Nb": {"effective_coordination_number": 4.76, "oxygen_bond_angstrom": 1.93, "share_of_its_oxygens_on_Si": 0.32, "share_of_its_oxygens_on_Hf": 0.63}}, "Si_O_Si_bridges": 43, "oxygens_on_one_Si": 10, "O_O_bonds": 0}, "structure_from_the_learned_potentials": {"cell_angstrom": [10.5, 10.5, 29.0], "elements": "Si O Si Si Si O O Si O O Si O O O O O Si O Si O O O O Si O Si Si O O O O Si O O O Si Si Si O O O Si Si Si Si O Si O O O O O O Si O O Si O O O O O O O O O Si O O Si O O Hf Hf O O O O Hf O Hf O O O O O O O Hf O O O O Hf Hf O O O Hf Hf O O Hf Hf O O O Hf O O O O O O O Hf Hf O Hf O O O O O O O O Hf O Hf O Hf Hf O O Hf O Hf O Hf O Hf Hf O Nb O Li Li Nb Li Nb Nb Li O O O O O O O O O O O", "tags": "00010100000110000111010101100011010000111011011010101100001101001110101121222121112211121121222212212221221122112221221111221112121121122122111111111111111111111111", "positions_angstrom": [[4.517, 4.554, 6.362], [3.075, 4.313, 7.055], [4.161, 9.939, 6.379], [6.458, 9.034, 14.96], [8.043, 7.101, 6.445], [4.226, 0.613, 10.391], [4.951, 3.144, 5.706], [3.866, 0.668, 8.86], [1.1, 3.578, 8.722], [8.564, 9.489, 8.811], [5.426, 1.963, 6.723], [9.412, 0.757, 11.096], [6.998, 2.77, 10.205], [9.339, 2.092, 8.45], [1.422, 2.11, 6.615], [8.844, 5.83, 5.848], [1.598, 0.598, 7.196], [6.317, 7.43, 15.107], [3.685, 10.077, 11.537], [7.443, 9.652, 10.977], [9.036, 8.365, 6.507], [7.577, 4.968, 11.534], [6.899, 2.22, 7.288], [4.675, 4.535, 13.536], [2.257, 0.732, 8.674], [4.112, 1.817, 13.414], [8.933, 9.835, 10.396], [7.51, 6.721, 7.942], [4.508, 1.939, 8.076], [8.569, 0.456, 6.554], [0.764, 10.386, 12.677], [0.941, 8.995, 11.859], [5.689, 4.797, 7.469], [4.842, 2.216, 17.693], [2.621, 10.382, 6.16], [6.006, 6.187, 8.241], [9.541, 4.578, 6.564], [8.461, 1.982, 7.069], [4.913, 9.08, 11.806], [5.759, 5.917, 9.802], [10.178, 8.838, 10.792], [9.264, 9.726, 7.343], [6.296, 5.9, 11.362], [6.873, 2.515, 13.879], [1.624, 3.633, 7.169], [3.346, 0.572, 12.767], [10.048, 0.951, 12.616], [5.227, 0.574, 5.908], [0.164, 2.465, 20.004], [0.638, 4.596, 6.305], [7.994, 2.714, 12.715], [5.017, 7.252, 7.52], [7.388, 1.839, 15.258], [6.503, 8.883, 12.004], [9.304, 4.631, 8.197], [4.519, 5.859, 5.371], [5.155, 7.275, 5.894], [0.322, 10.137, 7.388], [6.919, 9.353, 13.471], [2.392, 9.216, 11.095], [6.736, 7.377, 5.51], [3.424, 7.441, 16.298], [4.384, 8.617, 5.473], [4.37, 9.854, 8.019], [3.772, 3.324, 12.91], [9.57, 3.577, 10.627], [7.995, 3.415, 11.21], [8.979, 3.137, 6.047], [0.952, 7.813, 12.91], [10.008, 3.449, 9.082], [0.133, 2.416, 13.001], [6.061, 3.929, 14.172], [3.703, 2.809, 22.109], [1.932, 6.554, 19.524], [8.946, 1.398, 21.623], [3.705, 1.437, 23.583], [1.956, 3.927, 21.806], [8.76, 0.132, 17.788], [0.204, 2.813, 22.104], [7.122, 2.452, 19.93], [5.48, 1.207, 19.519], [2.945, 10.498, 17.006], [5.452, 1.399, 21.623], [3.701, 6.697, 23.554], [1.312, 5.043, 14.022], [0.161, 7.701, 19.926], [1.899, 8.176, 18.201], [1.958, 9.184, 21.795], [5.611, 6.283, 19.526], [0.74, 4.263, 16.301], [7.204, 4.258, 23.627], [0.35, 5.14, 19.691], [3.7, 4.255, 23.629], [0.207, 8.067, 22.075], [5.452, 5.405, 23.192], [8.952, 3.924, 21.812], [0.494, 10.496, 19.034], [3.71, 9.493, 23.613], [8.956, 0.143, 23.201], [0.089, 8.965, 17.74], [5.452, 3.925, 21.817], [0.206, 4.258, 23.622], [7.206, 8.064, 22.079], [3.659, 3.901, 18.429], [0.203, 6.697, 23.547], [5.449, 6.652, 21.601], [3.805, 2.554, 20.0], [8.955, 6.4, 19.449], [5.461, 9.182, 21.798], [1.956, 6.657, 21.596], [5.49, 10.278, 17.854], [5.185, 5.089, 17.695], [7.201, 1.439, 23.584], [0.208, 9.495, 23.613], [0.206, 1.438, 23.574], [8.835, 1.392, 19.471], [3.708, 8.065, 22.076], [7.201, 6.698, 23.555], [5.048, 6.415, 16.188], [3.762, 7.774, 19.901], [8.875, 7.907, 17.968], [7.188, 10.494, 19.731], [8.948, 6.654, 21.597], [7.21, 9.494, 23.618], [7.276, 5.318, 19.622], [3.756, 5.248, 19.88], [3.607, 0.003, 19.55], [1.955, 5.405, 23.185], [1.924, 2.775, 18.162], [7.201, 2.811, 22.11], [3.97, 5.312, 14.799], [7.257, 9.159, 18.24], [8.953, 5.405, 23.188], [0.446, 7.246, 16.039], [5.568, 7.705, 17.891], [5.459, 0.143, 23.202], [1.96, 1.401, 21.621], [1.872, 5.994, 15.804], [8.956, 9.182, 21.796], [1.959, 0.143, 23.199], [10.16, 2.06, 15.636], [1.927, 1.252, 19.531], [3.78, 8.901, 18.217], [7.54, 9.519, 16.038], [0.026, 3.684, 14.497], [9.172, 2.749, 18.022], [9.288, 6.118, 16.049], [5.811, 3.234, 9.073], [0.084, 3.908, 18.173], [0.48, 8.614, 14.602], [9.004, 0.651, 15.707], [4.419, 0.814, 16.383], [0.644, 6.106, 12.671], [9.089, 4.684, 14.539], [3.728, 1.89, 15.003], [9.09, 0.377, 13.82], [2.312, 5.418, 17.78], [9.386, 5.332, 17.746], [7.183, 7.835, 19.909], [5.697, 1.554, 13.253], [5.096, 9.9, 15.272], [10.438, 9.857, 15.966], [5.023, 5.506, 12.291], [6.82, 7.333, 11.804]]}, "structure_after_r2SCAN": {"cell_angstrom": [10.5, 10.5, 29.0], "elements": "Si O Si Si Si O O Si O O Si O O O O O Si O Si O O O O Si O Si Si O O O O Si O O O Si Si Si O O O Si Si Si Si O Si O O O O O O Si O O Si O O O O O O O O O Si O O Si O O Hf Hf O O O O Hf O Hf O O O O O O O Hf O O O O Hf Hf O O O Hf Hf O O Hf Hf O O O Hf O O O O O O O Hf Hf O Hf O O O O O O O O Hf O Hf O Hf Hf O O Hf O Hf O Hf O Hf Hf O Nb O Li Li Nb Li Nb Nb Li O O O O O O O O O O O", "tags": "00010100000110000111010101100011010000111011011010101100001101001110101121222121112211121121222212212221221122112221221111221112121121122122111111111111111111111111", "positions_angstrom": [[4.517, 4.554, 6.362], [3.075, 4.313, 7.055], [4.161, 9.939, 6.379], [6.58, 8.722, 14.957], [8.043, 7.101, 6.445], [4.234, 0.578, 10.387], [4.951, 3.144, 5.706], [3.866, 0.668, 8.86], [1.1, 3.578, 8.722], [8.564, 9.489, 8.811], [5.426, 1.963, 6.723], [9.471, 0.66, 11.092], [7.059, 2.626, 10.201], [9.339, 2.092, 8.45], [1.422, 2.11, 6.615], [8.844, 5.83, 5.848], [1.598, 0.598, 7.196], [6.47, 7.111, 15.046], [3.742, 9.975, 11.494], [7.534, 9.5, 11.006], [9.036, 8.365, 6.507], [7.573, 4.825, 11.531], [6.899, 2.22, 7.288], [4.761, 4.311, 13.546], [2.257, 0.732, 8.674], [4.215, 1.587, 13.47], [8.992, 9.75, 10.39], [7.51, 6.721, 7.942], [4.508, 1.939, 8.076], [8.569, 0.456, 6.554], [0.845, 10.221, 12.608], [1.02, 8.853, 11.761], [5.689, 4.797, 7.469], [5.046, 1.833, 17.731], [2.621, 10.382, 6.16], [6.006, 6.187, 8.241], [9.541, 4.578, 6.564], [8.461, 1.982, 7.069], [4.986, 8.995, 11.723], [5.771, 5.847, 9.794], [10.255, 8.749, 10.692], [9.264, 9.726, 7.343], [6.3, 5.76, 11.361], [6.967, 2.296, 13.885], [1.624, 3.633, 7.169], [3.414, 0.382, 12.786], [10.126, 0.782, 12.615], [5.227, 0.574, 5.908], [0.398, 2.048, 20.023], [0.638, 4.596, 6.305], [8.064, 2.568, 12.713], [5.017, 7.252, 7.52], [7.48, 1.586, 15.24], [6.553, 8.749, 11.997], [9.304, 4.631, 8.197], [4.519, 5.859, 5.371], [5.155, 7.275, 5.894], [0.322, 10.137, 7.388], [6.966, 9.157, 13.477], [2.469, 9.112, 10.998], [6.736, 7.377, 5.51], [3.671, 7.084, 16.416], [4.384, 8.617, 5.473], [4.37, 9.854, 8.019], [3.838, 3.093, 12.978], [9.597, 3.529, 10.632], [8.034, 3.284, 11.223], [8.979, 3.137, 6.047], [1.055, 7.631, 12.764], [10.008, 3.449, 9.082], [0.211, 2.241, 13.008], [6.151, 3.718, 14.18], [3.932, 2.375, 22.13], [2.147, 6.175, 19.556], [9.176, 0.964, 21.645], [3.934, 1.002, 23.604], [2.185, 3.493, 21.828], [8.861, -0.082, 17.73], [0.434, 2.378, 22.126], [7.323, 2.062, 19.953], [5.679, 0.797, 19.546], [3.098, 10.152, 17.076], [5.681, 0.964, 21.644], [3.93, 6.262, 23.575], [1.438, 4.846, 14.045], [0.391, 7.28, 19.974], [2.106, 7.814, 18.252], [2.188, 8.749, 21.816], [5.854, 5.88, 19.535], [0.994, 3.926, 16.3], [7.433, 3.823, 23.649], [0.608, 4.709, 19.769], [3.929, 3.82, 23.65], [0.436, 7.632, 22.096], [5.681, 4.971, 23.214], [9.181, 3.49, 21.834], [0.683, 10.138, 18.954], [3.939, 9.058, 23.634], [9.186, -0.292, 23.222], [0.354, 8.62, 17.624], [5.681, 3.49, 21.838], [0.435, 3.823, 23.643], [7.436, 7.629, 22.1], [3.877, 3.524, 18.465], [0.432, 6.262, 23.568], [5.678, 6.218, 21.622], [4.013, 2.146, 20.018], [9.175, 6.075, 19.467], [5.69, 8.747, 21.819], [2.185, 6.222, 21.618], [5.676, 9.899, 17.869], [5.383, 4.713, 17.695], [7.43, 1.004, 23.606], [0.437, 9.06, 23.634], [0.435, 1.004, 23.595], [9.036, 1.06, 19.474], [3.937, 7.63, 22.098], [7.43, 6.263, 23.577], [5.299, 6.077, 16.219], [4.01, 7.36, 19.894], [9.136, 7.628, 17.962], [7.41, 10.101, 19.743], [9.177, 6.219, 21.619], [7.44, 9.059, 23.64], [7.523, 4.931, 19.6], [4.001, 4.838, 19.918], [3.818, -0.401, 19.585], [2.184, 4.971, 23.207], [2.136, 2.404, 18.18], [7.43, 2.376, 22.131], [4.081, 5.082, 14.821], [7.476, 8.817, 18.226], [9.182, 4.97, 23.209], [0.719, 6.998, 16.025], [5.848, 7.321, 17.884], [5.688, -0.292, 23.223], [2.189, 0.966, 21.643], [2.097, 5.659, 15.848], [9.185, 8.748, 21.817], [2.188, -0.292, 23.22], [10.233, 1.819, 15.637], [2.138, 0.846, 19.535], [3.997, 8.493, 18.228], [7.694, 9.188, 16.011], [0.157, 3.472, 14.537], [9.384, 2.495, 18.092], [9.519, 5.881, 16.094], [5.955, 3.204, 9.033], [0.355, 3.566, 18.232], [0.613, 8.323, 14.523], [9.118, 0.389, 15.706], [4.569, 0.462, 16.426], [1.032, 5.879, 12.582], [9.219, 4.457, 14.664], [3.897, 1.598, 15.068], [9.178, 0.165, 13.789], [2.507, 5.044, 17.83], [9.731, 5.08, 17.775], [7.43, 7.443, 19.905], [5.795, 1.349, 13.229], [5.2, 9.535, 15.317], [10.565, 9.586, 15.9], [5.044, 5.287, 12.283], [6.809, 7.188, 11.808]]}, "run_times": ["melt and quench of 2 cells with the learned potential PET-MAD, 64 runs (164 atoms): 2,127 to 5,883 s each on 4 vCPUs (AMD EPYC, Intel Xeon).", "r²SCAN relaxation, 125 runs (164 atoms): 100 to 627 s each on 16 vCPUs (AMD EPYC, Intel Xeon).", "HSE06 single point, 4 runs (164 atoms): 667 to 823 s each on 16 vCPUs (AMD EPYC, Intel Xeon)."]}